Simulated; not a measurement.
{"formula": "Ag2CdSiTe2Se2", "space_group": "C2", "property": "lattice thermal conductivity", "of": {"temperature_K": 600}, "method": {"name": "the phonons' Boltzmann equation with three-phonon, four-phonon and isotope scattering, and wave-like tunnelling between branches, on forces from r²SCAN+rVV10", "program": "The DFT code, phono3py 4.13 and FourPhonon 1.3, with our own scripts for the force constants", "known_error": "In our tests near 300 K, some in PBEsol, crystals that were too anharmonic for this method or had imaginary modes came out at 0.3 to 4 times the measured value."}, "notes": ["Te and Se are ordered here on sites with like surroundings, over which a real sample may mix them at random. The conductivity is the ordered model's. Scattering by disorder is left out, so the disordered alloy's may be several times lower, above all where it mixes unlike masses.", "Wavevectors q are in the reciprocal axes of the conventional cell.", "The values leave out spin–orbit coupling.", "The remaining notes are on the crystal's structure and ground state.", "r²SCAN+rVV10 puts Cu's and Ag's filled d levels too high, so such a compound's gap is typically 0.6 to 1.1 eV too narrow, and can close.", "With spin–orbit coupling a gap in r²SCAN+rVV10 is usually too narrow, so it needn't be nearer the real one than the gap without."], "caution": "Some of these results are doubtful; see the notes after them.", "structure": {"cell": {"a": 13.541, "b": 6.044, "c": 6.004, "beta": 114.75}, "sites": [["Ag", "4c", 0.2487, 0, 0.2842], ["Cd", "2a", 0, 0.533, 0], ["Si", "2b", 0, 0.051, 0.5], ["Te", "4c", 0.1277, 0.8039, 0.8387], ["Se", "4c", 0.1102, 0.253, 0.3738]], "relaxed_in": "r²SCAN+rVV10", "starting_structure": "a calculated one from the Open Quantum Materials Database"}, "values": {"conductivity_W_per_m_K": null}, "ground_state": {"method": "r²SCAN+rVV10", "program": "dft", "energy_above_hull_meV_per_atom": 60, "magnetic_order": "none"}, "notes_on_the_results": {"notes": ["The conductivity isn't settled, since in displacements as large as thermal motion's at 600 K the cubic forces are 32.4% of the harmonic ones, and we trust force constants of the lattice at rest only up to 30%. The fitted force constants give no imaginary phonon.", "Its phonons' widths are on average 20.9% of their frequencies, counting none as over 100%, where we trust this perturbation theory only up to 8%. Without four-phonon scattering, whose calculated rates are unsure once they are so high, the mean width would be 11.9%. The solution itself came to 0.30 W/(m K), as a mean over directions. That and the figures below may be far off, and count as no values. In our tests, crystals that were too anharmonic mostly came out at 0.4 to 0.9 times their measured conductivities, but CuI at 4 times. The force constants were fitted to the forces in 178 randomly displaced supercells, with Born charges found by perturbation theory with r²SCAN.", "By direction, the solution came to 0.28 W/(m K) along a, 0.30 along b and 0.32 along c.", "The heat capacity is 1.46 MJ/(m³ K). In displacements as large as classical thermal motion's, the cubic forces are 32% of the harmonic ones. The strongest bonds set that figure, which says little of a loosely held atom. Over all the modes, most of which carry little heat, the phonons' widths are on average 20.9% of their frequencies, and would be 11.9% without four-phonon scattering. Four-phonon collisions make 48% of the scattering of those that carry the heat.", "Half of the heat is carried by phonons below 26 cm⁻¹, and nine tenths below 85, in a spectrum that reaches 411 and whose widest gap runs from 189 to 337. Half is carried by free paths of over 1.2 nm, in modes that hold 1.3% of the heat capacity. Half is carried by phonons that are faster than 1.2 km/s, and half by those that live longer than 1.1 ps. These medians follow whichever modes still carry the heat, so more scattering can raise them.", "By frequency, in steps of 20 cm⁻¹ from zero, the shares of the heat are 43, 19, 13, 12, 6, 2 and 1%, with 4% above 140. By branch, counted from the lowest at each wavevector, the first 6 carry 20, 19, 16, 3, 5 and 7%, and the other 18 together 30%.", "These are the 8 modes with the largest shares of the heat on this mesh of 1,210 wavevectors, each with its number of equivalent wavevectors, its frequency, speed and lifetime, and their joint share: branch 3 at q = (0, 0, 1/11), ×2, 19 cm⁻¹, 3.1 km/s, 7.7 ps, 4.1%; branch 3 at q = (1/5, 0, 0), ×2, 17 cm⁻¹, 2.9 km/s, 6.8 ps, 3.0%; branch 1 at q = (1/5, 0, −1/11), ×2, 8 cm⁻¹, 1.4 km/s, 22 ps, 2.6%; branch 1 at q = (0, 0, 1/11), ×2, 6 cm⁻¹, 1.6 km/s, 19 ps, 2.6%; branch 1 at q = (0, 1/11, 1/11), ×4, 9 cm⁻¹, 1.2 km/s, 17 ps, 2.1%; branch 3 at q = (0, 1/11, 0), ×2, 16 cm⁻¹, 2.9 km/s, 3.8 ps, 1.7%; branch 2 at q = (1/5, 0, 0), ×2, 9 cm⁻¹, 1.5 km/s, 12 ps, 1.6%; branch 1 at q = (1/5, 1/11, −1/11), ×4, 10 cm⁻¹, 1.2 km/s, 12 ps, 1.5%. The modes nearest Γ also stand for the longer waves that the mesh misses, so their shares, and those of the lowest frequencies, depend on the mesh. The four-phonon rates are sampled at random, so the lifetime and share of a mode that is scattered mostly that way can be far off.", "It would be 44% higher without four-phonon scattering, the same with one isotope of each element, and the same by relaxation times, which treat every collision as resisting the flow. Tunnelling between modes gives 66% of it, or 0.20 W/(m K), which is left out of the shares of the heat above. Our own correction for the longest sound waves, which phono3py's mesh samples poorly, gives 5% of the conductivity. In grains of 100 nm, whose walls scatter every phonon, it is 0.29 W/(m K), or 97% as much. Of the heat in those grains, tunnelling aside, half is carried below 30 cm⁻¹ and nine tenths below 87, and the lowest three branches carry 52%. With the bulk crystal's tunnelling, the conductivity within such a grain is 0.27 W/(m K) along a, 0.30 along b and 0.31 along c. Tunnelling isn't calculated again for the mean values without four-phonon scattering, with one isotope of each element and in grains, but is held at 0.20 W/(m K).", "By the fitted force constants, the lowest optical mode at Γ is 25 cm⁻¹, with 33% of its kinetic energy on Ag, 30% on Cd, 25% on Te and 12% on Se; and the lowest mode of the waves that double the cell, at q = (1, 0, 1/2), is 14 cm⁻¹, with 48% of its kinetic energy on Ag, 31% on Te and 15% on Cd. Under 40 cm⁻¹ the fit can be off by tens of cm⁻¹, and can hide a weak instability.", "At 600 K its phonons are strongly damped. Heat then also shifts their frequencies, which is left out, and can change the value by a third or more.", "A separate calculation of its harmonic spectrum, by frozen waves, found no imaginary mode at its own wavevectors."]}, "run_times": {"this_property": ["Drawing of randomly displaced supercells: 2 s on 4 vCPUs (Intel Xeon).", "r²SCAN+rVV10 single point, 182 runs: from 16 s (32 atoms, 2×2×2 k-mesh) to 2.2 min (32 atoms, 9 k-points) on 4 vCPUs, summing to 2.0 h.", "r²SCAN DFPT permittivity and Born charges with their ground state (8 atoms, 96 k-points, 320-point k-mesh for the density and further k-points of its own for the field's response): 3.1 min on 4 vCPUs (AMD EPYC 9R05).", "phono3py and FourPhonon, phonon Boltzmann transport with three-phonon scattering and randomly sampled four-phonon processes, after a fit of force constants to given forces (8 atoms, 1,210 three-phonon q-points): 4.4 min on 16 vCPUs (Intel Xeon).", "Together these used 9.2 vCPU-hours."]}}